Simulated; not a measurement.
{"formula": "Ca3PtGa3", "space_group": "C2/m", "property": "electric field gradients and quadrupole couplings", "method": {"name": "r²SCAN", "program": "dft", "known_error": "These runs use's own PAW data, which differ from the ground state's."}, "notes": ["The gradients are for atoms at rest. Vzz is the tensor's principal value of largest size. A coupling is the size of eQVzz/h, for the isotope's tabulated quadrupole moment Q (Stone, IAEA, INDC(NDS)-0833, 2021). A site's number counts its element's sites in the structure's order.", "Spin–orbit coupling is left out, which can move the gradients at and beside Pt. In our tests it moved some heavy elements' by next to nothing, and Bi's in Bi₂Se₃ by over half.", "We haven't compared a gradient at Pt with measurement, so the known error doesn't cover it."], "caution": "Some of these results are doubtful; see the notes after them.", "structure": {"cell": {"a": 10.92, "b": 4.355, "c": 14.763, "beta": 109.1}, "sites": [["Ca", "4i", 0.0203, 0, 0.384], ["Ca", "4i", 0.1096, 0, 0.9239], ["Ca", "4i", 0.2451, 0, 0.2333], ["Pt", "4i", 0.2635, 0, 0.6127], ["Ga", "4i", 0.3366, 0, 0.4602], ["Ga", "4i", 0.4001, 0, 0.9231], ["Ga", "4i", 0.4582, 0, 0.7665]], "relaxed_in": "r²SCAN", "starting_structure": "a calculated one from the Alexandria database"}, "values": {"sites": {"Ca1": {"Vzz_1e21_V_per_m2": -1.86, "asymmetry": 0.48, "isotope": "43Ca", "quadrupole_coupling_size_MHz": 1.84, "highest_NQR_line_MHz": 0.384}, "Ca2": {"Vzz_1e21_V_per_m2": -0.81, "asymmetry": 0.38, "isotope": "43Ca", "quadrupole_coupling_size_MHz": 0.796, "highest_NQR_line_MHz": 0.168}, "Ca3": {"Vzz_1e21_V_per_m2": -0.83, "asymmetry": 0.92, "isotope": "43Ca", "quadrupole_coupling_size_MHz": 0.823, "highest_NQR_line_MHz": 0.16}, "Pt": {"Vzz_1e21_V_per_m2": 14.2, "asymmetry": 0.59, "Vzz_axis": "at 89° to its shortest bond (to Ga)"}, "Ga1": {"Vzz_1e21_V_per_m2": -7.12, "asymmetry": 0.5, "isotope": "69Ga", "quadrupole_coupling_size_MHz": 29.4, "highest_NQR_line_MHz": 15.3}, "Ga2": {"Vzz_1e21_V_per_m2": 2.59, "asymmetry": 0.73, "isotope": "69Ga", "quadrupole_coupling_size_MHz": 10.7, "highest_NQR_line_MHz": 5.8}, "Ga3": {"Vzz_1e21_V_per_m2": 5.09, "asymmetry": 0.92, "isotope": "69Ga", "quadrupole_coupling_size_MHz": 21.1, "highest_NQR_line_MHz": 11.9}}}, "ground_state": {"method": "r²SCAN", "program": "dft", "energy_above_hull_meV_per_atom": 34, "magnetic_order": "none"}, "notes_on_the_results": {"notes": ["By Löwdin's projections in the DFT code, Pt's d orbitals hold 9.05 electrons, and dxy + dx²−y² − (dxz + dyz)/2 − dz² is −0.06, with z along the axis of Vzz. These counts move charge from anions to cations, so they compare only between sites with like neighbours, and to about 0.03 electron. A positive imbalance makes Vzz more positive, but uneven p orbitals, which aren't counted, often outweigh it.", "The gradient at Pt is what is left of large parts that cancel.", "At Ca1, Ca2, Ca3, Ga1, Ga2 and Ga3, a coarser mesh of k-points may change the gradient by up to a quarter, or by 0.04 × 10²¹ V/m² where it is small.", "Where the asymmetry is near 1, Vzz's sign and axis say little."]}, "run_times": {"this_property": ["r²SCAN single point with electric field gradients (14 atoms, 720 k-points): 64 s on 16 vCPUs (Intel Xeon).", "r²SCAN single point with electric field gradients on a coarser k-mesh as a check (14 atoms, 288 k-points): 94 s on 4 vCPUs (Intel Xeon).", "r²SCAN single point (14 atoms, 288 k-points): 28 s on 16 vCPUs (AMD EPYC).", "Together these used 31 vCPU-minutes."]}}